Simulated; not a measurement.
{"formula": "In2NpBr6", "space_group": "P2_1/c", "property": "Bader charges", "method": {"name": "r²SCAN+U (U = 1 eV on Np), with Bader's analysis of the density", "program": "our DFT code", "known_error": "In our tests on over 100 crystals, our DFT code's and VASP's mean charges of an element differed by 0.01 e in the median, and by about 0.3 e at most, in perchlorates, where our DFT code's match a calculation with all the electrons."}, "notes": ["A Bader charge is not an oxidation state: in a salt it's usually smaller, and in an alloy it also counts how the atoms share the space.", "Our own script averages the atoms' charges, and gives any maximum of the density on a bond between two like atoms of a non-metal or metalloid to those atoms.", "The values leave out spin–orbit coupling.", "The remaining notes are on the crystal's structure and ground state.", "The ground state's moments on neptunium are the spins alone, without the orbital moments that spin–orbit coupling brings. The real moments on neptunium, and their order, may be quite different, or they may vanish.", "r²SCAN+U can choose the wrong magnetic order, or give one to a crystal that really has none."], "caution": "The crystal's structure or ground state is in some doubt; see the notes after the results.", "structure": {"cell": {"a": 7.472, "b": 8.462, "c": 12.601, "beta": 123.89}, "sites": [["In", "4e", 0.2851, 0.0988, 0.7618], ["Np", "2a", 0, 0, 0], ["Br", "4e", 0.1479, 0.0299, 0.2556], ["Br", "4e", 0.2278, 0.7209, 0.0546], ["Br", "4e", 0.3547, 0.1692, 0.0428]], "relaxed_in": "r²SCAN+U (U = 1 eV on Np)", "starting_structure": "a calculated one from the Open Quantum Materials Database"}, "values": {"mean_charges_e": {"In": 0.77, "Np": 2.15, "Br": -0.62}, "mean_basin_volumes_Å3": {"In": 32.0, "Np": 19.4, "Br": 40.2}}, "ground_state": {"method": "r²SCAN+U", "program": "our DFT code", "energy_above_hull_meV_per_atom": 97, "magnetic_order": "ferromagnetic", "kind_of_order_is_decided_in_this_method": false}, "notes_on_the_results": {"notes": ["The remaining notes are on the crystal's structure and ground state.", "The magnetic order is undecided, since the lowest states are too close to rank with confidence. The spins lie 7.5 Å or more apart and hardly couple, so they would be paramagnetic at all but the lowest temperatures.", "The gap depends on the order: in r²SCAN+U and on the same k-points, another state, with opposed spins and no net moment, has a gap that is 0.07 eV wider."]}, "run_times": {"this_property": ["Our DFT code, r²SCAN+U single point with Bader charges (18 atoms, 72 k-points, spin-polarised): 97 s on 16 vCPUs (Intel Xeon)."]}}